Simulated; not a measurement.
{"title": "A matched pair for the selective deposition of HfO₂: Hf(MeCp)₂Me(OMe), with AcOH as the inhibitor, on Cu(111) and on HfO₂", "precursor": "Hf(MeCp)₂Me(OMe) [methoxo(methyl)bis(methylcyclopentadienyl)hafnium]", "inhibitor": "AcOH [acetic acid]", "co-reactant": "H₂O [water]", "series": ["Selective deposition: each precursor, after AcOH [acetic acid], on two surfaces. The first is bare Cu(111), and the second is amorphous HfO₂ with 6.7 OH per nm²", "Selective deposition: Hf(MeCp)₂Me(OMe) [methoxo(methyl)bis(methylcyclopentadienyl)hafnium], after each inhibitor, on two surfaces. The first is bare Cu(111), and the second is amorphous HfO₂ with 6.7 OH per nm²"], "method": "Plane-wave PAW DFT, on periodic slabs. Learned potentials quenched any glass and proposed the poses and paths, and r²SCAN+rVV10 refined the lowest, so it gives the structures, bond lengths and charges. The other functionals' energies are single points on those structures, with hybrids only where the slab has a gap. A lower pose or path may exist, and only a few sorts of first reaction were searched. On a layer those were up to three sorts at what is left of the surface, and one attack on the inhibitor.", "known_errors": "Such calculations failed our test of whether they predict a measured selectivity. A kinetic rule, which we fixed beforehand, turned their energies into a call of growth on one surface, on the other, or with no selectivity. It was right for 22 of 50 published cases (44%), where always saying “no selectivity” is right for 25. Of the 25 selective cases it got 6 and had 3 backwards, and it called 9 of the other 25 selective. Where all the functionals agreed it was right for 19 of 38. On 24 further cases it got 11, as does that same guess. This tests the slabs, the energies and that rule together, and says nothing of any one energy's accuracy. The simpler comparisons of rates that are given here weren't tested themselves, and neither they nor the methods' agreement should be read as a forecast of whether or where a film grows. Each surface is one small, ideal patch, which is taken to stay as it is. A rate is that of the most reactive site that was found, however scarce, so a face with few such sites can seem as reactive as one with many. Steps, grain boundaries, dirt, later reactions, the precursor's decomposition in the gas and the growth of nuclei are left out, so a ratio of first steps' rates isn't a film's selectivity. This method's transition states missed our check against measurements: r²SCAN+rVV10 put 18 of 19, mostly of small molecules on silicon and metals, lower against the gas than experiments do, and was off by 0.38 eV on average (76% of their mean size, or 3.7 decades in a rate at 250 °C), and rev-vdW-DF2 by 0.30 eV (59%). A second check judged r²SCAN+rVV10's mean errors by pass marks that we fixed beforehand. Its measurements are mostly of small molecules, and its desorptions mostly of weakly bound ones, near 200 K. The 55 free-energy barriers to desorption from metals were 22% off, mostly too high, which passes, but is no better than guessing one value for all (rev-vdW-DF2 was 30% off, mostly too low, and misses). Without Au and Ag r²SCAN+rVV10's error is 32%, which would miss. The 31 on bare oxides and graphite were 18% off, which passes (rev-vdW-DF2 was 29% off, and misses). The 20 prefactors of desorption were 1.5 decades off, mostly too high, which only just passes, but is no better than guessing one value for all. The 16 free-energy barriers to a first reaction on metals were 26% off, mostly too low, which misses (rev-vdW-DF2 was 26% off, mostly too low, and misses). The 14 free-energy barriers to a layer's decomposition on metals were 51% off, mostly too high, which misses, and is no better than guessing one value for all (rev-vdW-DF2 was 50% off, and misses). The worst was four times too high, in a perfect layer that left its fragments no free site, and 3 more layers gave no value. The 10 chances that a precursor reacts at a collision were 4.2 decades off, too high in 8, which misses, and is no better than guessing one value for all (rev-vdW-DF2 was 4.0 decades off, too high in 8, and misses). About half of those references are our estimates from the dose that saturates a face, whereas the calculation is for its best site. The 12 chances that H₂ or CH₄ reacts at a collision with a metal were 1.6 decades off, too high in 12, which passes (rev-vdW-DF2 was 1.0 decades off, too high in 10, and passes). The 43 full layers' densities were 27% off, which misses. On metals the outcome was right for 42 of 43 molecules that react on heating, and 18 of 27 that leave whole, which misses. Another 5 of its slowest cases hadn't ended. No rate was checked for a precursor of Mo, Ru or Hf, on a native oxide, or for any precursor on a layer.", "definitions": "Energies are electronic ones, in eV, with no zero-point term. A binding energy, a top and a reaction energy count from the surface and the molecule apart, and are negative where they lie lower. A reaction's top is its highest saddle, or what stands in for one, and its products may lie higher still. Its barrier is that top above the whole molecule's bound state, as it's given. No barrier was searched between that state and the gas or a path's start, so the desorption barrier is taken as the binding's size. A reaction's values are those of the site where its path was followed, and its product may lie lower at another. A table of the fastest reaction's rates takes each method's own fastest at each temperature. But on a layer each reaction's way in from the gas was followed too, and gives the top where it's the harder step. A layer's loss counts from the intact layer, with any co-reactant apart. It's that of one of the better-held molecules, so a weaker one may go sooner, and the last ones later. A method that has no value for it is given r²SCAN+rVV10's in the fates. Those and the uptakes are a freshly dosed layer's, before any co-reactant. A star marks what is bound to the surface, and ·H a molecule or ligand that has taken up a hydrogen.", "rates": {"about": "Rates are by transition-state theory, from each named method's energies on r²SCAN+rVV10's structures, with a value for each temperature. The spread is the range of the methods' logarithms. rev-vdW-DF2 and optB88-vdW are close kin, so their agreement shows little. Gases are ideal, with their translation, rigid rotation, symmetry number and spin. Calculated vibrations are r²SCAN+rVV10's harmonic ones, of the whole molecule and of the surface's light atoms that it engages. A small imaginary one counts as real, and any under 50 cm⁻¹ is raised to that. Estimated vibrations come from a rule of ours, which turns a gas's rigid motions into soft vibrations and is fitted to calculated ones, so their prefactors are only typical ones. On 919 calculated states, most of them outside that fit, it misses the free energy's thermal part by 12% on average (about 13-fold in a rate at 280 °C), and by far more with bulky ligands, so it's shifted to match a like calculated state where there is one. For a bulky precursor that is bonded or reacting on an insulator's layer, that shift instead comes from fits of ours to how tightly its structure is held, made on about 4,000 calculated states. With each face left out in turn, they miss those states' thermal part by 5% on average (about threefold in a rate at 250 °C). They're less sure in the most crowded states, and at a top that is no saddle. On a conductor's layer the same fits are used, and are less sure, since they were made on insulators. They're corrected there by half of their mean miss on the clean face, for that precursor or else for others. Every site is taken to cover 0.2 nm², to match the calculated one, to ignore its neighbours and to trap each molecule that strikes it while it's empty. Desorption follows from that by detailed balance. “At once” marks a constant over kT/h, about 10¹³ s⁻¹, where this theory fails and no spread is given. A reaction's rate is how fast an unreacted site is converted for good, if that were its only reaction. A product can fall back until its by-product leaves, or until a further step uses it up, which is assumed to take a second. Only the time that a site spends unreacted is counted, so a rate can exceed that step's. A reaction with no barrier, whose product lies below the bound molecule, is taken straight from the gas, with no wait as that molecule, so its rate is an upper limit. A layer's group that leaves as a molecule counts as lost only once it's in the gas. An H atom that splits off an arriving molecule on a metal is assumed not to return. The rate includes the wait for a molecule, so it can't exceed the collisions, and methods that all reach that limit may still differ on the barrier. Tunnelling, other conformers and a weakly bound molecule's free gliding are left out, so the spread isn't the whole error. These are single steps on an ideal face, and not rates of growth.", "celsius": [150, 250, 350], "pressures_Pa": {"precursor": 10, "inhibitor": 100, "co-reactant": 100}}, "surfaces": {"Cu(111)": {"is": "bare Cu(111)", "work_function_eV": {"r²SCAN+rVV10": 4.94}}, "HfO₂": {"is": "amorphous HfO₂ with 6.7 OH per nm²", "note": "This is one patch of 1.2 nm² of one glass, whose sites differ from each other and from other patches'.", "slab's_band_edges_from_the_vacuum_eV": {"r²SCAN+rVV10": {"highest_filled": -5.69, "lowest_empty": -1.4}, "HSE06-D3(BJ)": {"highest_filled": -6.39, "lowest_empty": -1.07}}}}, "precursor_on_the_clean_surfaces": {"Cu(111)": {"cell": "1.48 nm², 108 atoms before the gas, 3×3 k-points and 540 eV", "whole_molecule": {"held_by": "no bond or hydrogen bond, going by distances", "shortest_distances_Å": {"its H to the face's Cu": 1.98}, "bader_charge_of_the_bound_molecule_e": 0.03, "binding_energy_eV": {"r²SCAN+rVV10": -1.19, "rev-vdW-DF2": -0.87, "optB88-vdW": -1.08, "spread": "0.32 eV (27%)"}, "vibrations": "calculated", "desorption": {"log10_prefactor_per_second_at_250_C": 18.1, "log10_rate_constant_per_second": {"r²SCAN+rVV10": [4.6, 7.2, 9.0], "rev-vdW-DF2": [8.3, 10.2, 11.5], "optB88-vdW": [5.9, 8.3, 9.8], "spread": [3.7, 3.0, 2.5]}}}, "fastest_reaction_by_r²SCAN+rVV10_at_250_C": {"equation": "Hf(MeCp)₂Me(OMe) → C₁₄H₁₉HfO* + H*, by C–H scission", "doubts": ["Some of these results are doubtful; see the notes after them."], "sort": "scission of one of its C–H bonds", "lengths_at_its_top_Å": {"C–H, parting": 1.7}, "bader_charge_of_the_gas's_atoms_at_its_end_e": -0.62, "reaction_energy_eV": {"r²SCAN+rVV10": -1.23, "rev-vdW-DF2": -0.53, "optB88-vdW": -0.6, "spread": "0.70 eV (57%)"}, "vibrations": "calculated", "log10_prefactor_per_second_at_250_C": 10.9, "notes_on_the_results": {"doubts": ["By r²SCAN+rVV10 at 250 °C its H could return within a second, so its rate holds only if that H is carried off.", "Its reaction energy is that of a lower form of the product, to which no way was calculated."]}}, "other_reactions": [{"equation": "Hf(MeCp)₂Me(OMe) → Hf(MeCp)₂(OMe)* + Me*", "doubts": ["Some of these results are doubtful; see the notes after them."], "notes_on_the_results": {"doubts": ["Its top is a constrained structure, and no saddle.", "At 250 °C its product mostly falls back."]}}]}}, "inhibitor_on_the_clean_surfaces": {"Cu(111)": {"cell": "0.88 nm², 64 atoms before the gas, 4×4 k-points and 540 eV", "whole_molecule": {"held_by": "1 bond between its O and the face's Cu", "shortest_distances_Å": {"its O to the face's Cu": 2.08}, "bader_charge_of_the_bound_molecule_e": -0.03, "binding_energy_eV": {"r²SCAN+rVV10": -0.67, "rev-vdW-DF2": -0.47, "optB88-vdW": -0.52, "spread": "0.20 eV (30%)"}, "vibrations": "calculated", "desorption": {"log10_prefactor_per_second_at_250_C": 16.1, "log10_rate_constant_per_second": {"r²SCAN+rVV10": [9.0, 10.4, 11.3], "rev-vdW-DF2": [11.4, 12.3, 12.9], "optB88-vdW": [10.8, 11.8, 12.5], "spread": [2.4, 1.9, 1.6]}}}, "fastest_reaction_by_r²SCAN+rVV10_at_250_C": {"equation": "AcOH → OAc* + H*, by O–H scission", "doubts": ["Some of these results are doubtful; see the notes after them."], "sort": "scission of its O–H bond", "lengths_at_its_top_Å": {"O–H, parting": 1.51}, "bader_charge_of_the_gas's_atoms_at_its_end_e": -0.95, "barrier_eV": {"r²SCAN+rVV10": 0.68, "rev-vdW-DF2": 0.71, "optB88-vdW": 0.72, "spread": "0.04 eV (6%)"}, "top_eV": {"r²SCAN+rVV10": 0.01, "rev-vdW-DF2": 0.24, "optB88-vdW": 0.2, "spread": "0.23 eV"}, "reaction_energy_eV": {"r²SCAN+rVV10": -1.16, "rev-vdW-DF2": -0.72, "optB88-vdW": -0.79, "spread": "0.44 eV (38%)"}, "vibrations": "calculated", "log10_prefactor_per_second_at_250_C": 13.1, "notes_on_the_results": {"doubts": ["By r²SCAN+rVV10 at 250 °C its H could return within a second, so its rate holds only if that H is carried off."]}}, "log10_rate_of_the_fastest_reaction_per_site_per_second": {"r²SCAN+rVV10": [3.5, 3.2, 3.1], "rev-vdW-DF2": [0.8, 1.0, 1.2], "optB88-vdW": [1.3, 1.4, 1.6], "spread": [2.7, 2.2, 1.9]}, "other_reactions": [{"equation": "AcOH → C₂H₃O₂* + H*, by C–H scission", "r²SCAN+rVV10": {"top_eV": 0.63, "reaction_energy_eV": -0.23}}]}, "HfO₂": {"cell": "1.19 nm², 105 atoms before the gas, 1×1 k-points and 540 eV", "whole_molecule": {"held_by": "1 bond between its O and the face's Hf and 1 hydrogen bond between its H and the face's O", "shortest_distances_Å": {"its O to the face's Hf": 2.34, "its H to the face's O": 1.51}, "its_most_stretched_bond": "O–H, by 7%", "bader_charge_of_the_bound_molecule_e": -0.03, "binding_energy_eV": {"r²SCAN+rVV10": -1.33, "rev-vdW-DF2": -1.14, "optB88-vdW": -1.29, "HSE06-D3(BJ)": -1.31, "ωB97M-V": -1.31, "spread": "0.19 eV (14%)"}, "vibrations": "calculated", "desorption": {"log10_prefactor_per_second_at_250_C": 17.5, "log10_rate_constant_per_second": {"r²SCAN+rVV10": [2.5, 7.3], "rev-vdW-DF2": [4.8, 7.2, 8.9], "optB88-vdW": [3.0, 5.8, 7.7], "HSE06-D3(BJ)": [2.8, 5.6, 7.5], "ωB97M-V": [2.7, 5.6, 7.5]}}}, "fastest_reaction_by_r²SCAN+rVV10_at_250_C": {"equation": "OH* + AcOH → OAc* + H₂O", "sort": "condensation of its O–H with the face's O–H group", "lengths_at_its_top_Å": {"O–H, parting": 1.2, "H–O, forming": 1.23, "Hf–O, forming": 2.49}, "barrier_eV": {"r²SCAN+rVV10": 0.17, "rev-vdW-DF2": 0.2, "optB88-vdW": 0.23, "HSE06-D3(BJ)": 0.21, "ωB97M-V": 0.27, "spread": "0.10 eV (59%)"}, "top_eV": {"r²SCAN+rVV10": -1.16, "rev-vdW-DF2": -0.94, "optB88-vdW": -1.06, "HSE06-D3(BJ)": -1.1, "ωB97M-V": -1.04, "spread": "0.22 eV (19%)"}, "reaction_energy_with_the_by_product_in_the_gas_eV": {"r²SCAN+rVV10": -0.66, "rev-vdW-DF2": -0.55, "optB88-vdW": -0.63, "HSE06-D3(BJ)": -0.63, "ωB97M-V": -0.67, "spread": "0.12 eV (18%)"}, "desorption_barrier_of_the_by_product_eV": {"r²SCAN+rVV10": 0.53, "rev-vdW-DF2": 0.41, "optB88-vdW": 0.46, "HSE06-D3(BJ)": 0.51, "ωB97M-V": 0.46, "spread": "0.12 eV (23%)"}, "vibrations": "calculated and estimated", "log10_prefactor_per_second_at_250_C": 13.1}, "log10_rate_of_the_fastest_reaction_per_site_per_second": {"r²SCAN+rVV10": [5.5, 5.5], "rev-vdW-DF2": [5.5, 5.5], "optB88-vdW": [5.5, 5.5], "HSE06-D3(BJ)": [5.5, 5.5], "ωB97M-V": [5.5, 5.5]}, "other_reactions": [{"equation": "AcOH → OAc* + H*, by O–H scission", "r²SCAN+rVV10": {"reaction_energy_eV": -1.57}, "notes_on_the_results": {"doubts": ["No barrier was found.", "At 250 °C its product mostly falls back."]}}]}}, "inhibitor_layers": {"Cu(111)": {"form": "a layer of C₂H₃O₂ from AcOH, held by O–Cu bonds (AcOH → C₂H₃O₂* + ½ H₂)", "molecules_in_the_cell": 10, "molecules_per_nm2": 6.7, "height_Å": 4.5, "bonds_to_the_face": {"O–Cu": {"for_each_molecule": 2.2, "mean_Å": 2.01}}, "share_of_the_face_hidden_from_above": 0.97, "widest_opening_from_above_Å": 0.6, "widest_opening_with_one_missing_Å": 2.1, "energy_of_adding_the_first_eV": {"r²SCAN+rVV10": -0.81, "rev-vdW-DF2": -0.52, "optB88-vdW": -0.62, "spread": "0.29 eV (36%)"}, "loss_by_heat": {"equation": "C₂H₃O₂* → C₂H₃O* + O*", "doubts": ["An acid's layer on a metal may also decompose by C–H scission, which wasn't searched, and so may go far sooner than this.", "Some of these results are doubtful; see the notes after them."], "top_eV": {"r²SCAN+rVV10": 2.34, "rev-vdW-DF2": 2.34, "optB88-vdW": 2.38, "spread": "0.04 eV (2%)"}, "reaction_energy_eV": {"r²SCAN+rVV10": 2.23, "rev-vdW-DF2": 2.28, "optB88-vdW": 2.32, "spread": "0.09 eV (4%)"}, "vibrations": "calculated and estimated", "log10_rate_of_crossing_its_top_per_molecule_per_second": {"r²SCAN+rVV10": [-14.0, -8.8, -5.3], "rev-vdW-DF2": [-14.0, -8.8, -5.3], "optB88-vdW": [-14.5, -9.2, -5.6], "spread": [0.5, 0.4, 0.3]}, "notes_on_the_results": {"doubts": ["By r²SCAN+rVV10 at 250 °C its product mostly falls back, so its rate of crossing is an upper limit on its decomposing by this path.", "In C₂H₃O₂* → C₂H₃O* + O* nothing was followed to the gas. Its products lie where the path ended, which may be far above their lowest places. So the molecule may decompose nearly as fast as it crosses that top.", "At the top of C₂H₃O₂* → CH₃* + CO₂ one of the face's Cu atoms is pulled 3.0 Å out of it. The top's energy includes that, so it isn't the reaction's on a flat face."]}}, "loss_by_H₂O": {"equation": "C₂H₃O₂* + H₂O → AcOH + OH*", "doubts": ["Some of these results are doubtful; see the notes after them."], "top_eV": {"r²SCAN+rVV10": -0.05, "rev-vdW-DF2": 0.15, "optB88-vdW": 0.13, "spread": "0.20 eV"}, "reaction_energy_with_the_by_product_in_the_gas_eV": {"r²SCAN+rVV10": 0.68, "rev-vdW-DF2": 0.58, "optB88-vdW": 0.72, "spread": "0.14 eV (21%)"}, "vibrations": "calculated", "log10_rate_per_molecule_per_second": {"r²SCAN+rVV10": [-0.4, 0.9, 1.3], "rev-vdW-DF2": [-1.0, -0.6, -0.3], "optB88-vdW": [-1.1, -0.4, -0.1], "spread": [0.7, 1.5, 1.6]}, "notes_on_the_results": {"doubts": ["This is of H₂O's binding. The face has rearranged under the bound molecule, in that 2 of its Cu–O bonds parted. The binding includes that, and no barrier to it was searched for."]}}}, "HfO₂": {"height_Å": 2.2, "bonds_to_the_face": {"C–Hf": {"for_each_molecule": 0.2, "mean_Å": 2.74}, "O–Hf": {"for_each_molecule": 2.4, "mean_Å": 2.26}}, "share_of_the_face_hidden_from_above": 0.95, "widest_opening_with_one_missing_Å": 1.4, "energy_of_adding_the_first_eV": {"r²SCAN+rVV10": -0.66, "rev-vdW-DF2": -0.55, "optB88-vdW": -0.63, "HSE06-D3(BJ)": -0.63, "ωB97M-V": -0.67, "spread": "0.12 eV (18%)"}, "loss_by_H₂O": {"equation": "C₂H₃O₂* + H₂O → AcOH + OH*", "doubts": ["Where a top has no imaginary vibration, its softest one is taken as the reaction's.", "Some of these results are doubtful; see the notes after them."], "top_eV": {"r²SCAN+rVV10": 0.53, "rev-vdW-DF2": 0.6, "optB88-vdW": 0.54, "HSE06-D3(BJ)": 0.61, "ωB97M-V": 0.56, "spread": "0.08 eV (15%)"}, "reaction_energy_with_the_by_product_in_the_gas_eV": {"r²SCAN+rVV10": 0.88, "rev-vdW-DF2": 0.72, "optB88-vdW": 0.86, "ωB97M-V": 0.97}, "vibrations": "calculated", "log10_rate_per_molecule_per_second": {"r²SCAN+rVV10": [-5.6, -4.2, -3.2], "rev-vdW-DF2": [-6.4, -4.9, -3.8], "optB88-vdW": [-5.7, -4.3, -3.3], "HSE06-D3(BJ)": [-6.5, -5.0, -3.9], "ωB97M-V": [-6.0, -4.5, -3.5], "spread": [0.9, 0.7]}, "notes_on_the_results": {"doubts": ["Another proposed path, which might be lower, came to nothing in DFT.", "Its top has no imaginary vibration among the atoms that were moved, so it's very flat, or needs more of the face to move.", "The layer is crowded, in that its weakest molecule gains 0.8 eV less than a lone one in r²SCAN+rVV10. Any one molecule's loss can relieve that, so a fast loss may only thin the layer."]}}, "notes_on_the_results": {"doubts": ["At 200 °C, with the inhibitor at 100 Pa and what it gives off at 0.1 Pa, this layer's free energy is about 0.3 eV a cell above that of a layer of 7 molecules, by r²SCAN+rVV10 and a lone molecule's thermal terms. So it would fill only with more of the inhibitor, or less of that gas."]}}}, "precursor_on_a_full_layer": {"Cu(111)": {"cell": "1.48 nm², with 178 atoms in the slab and its layer, 2×2 k-points and a cutoff of 540 eV", "not_searched": ["The clean face's reaction Hf(MeCp)₂Me(OMe) → C₁₄H₁₉HfO* + H*, by C–H scission wasn't searched here."], "whole_molecule": {"held_by": "no bond or hydrogen bond, going by distances", "shortest_distances_Å": {"its O to an inhibitor's H": 2.62}, "bader_charge_of_the_bound_molecule_e": 0.0, "binding_energy_eV": {"r²SCAN+rVV10": -0.6, "rev-vdW-DF2": -0.52, "optB88-vdW": -0.8, "spread": "0.28 eV (47%)"}, "vibrations": "estimated", "desorption": {"log10_rate_constant_per_second": {"r²SCAN+rVV10": ["at once", "at once", "at once"], "rev-vdW-DF2": ["at once", "at once", "at once"], "optB88-vdW": [10.6, 12.2, "at once"]}}}, "fastest_reaction_by_r²SCAN+rVV10_at_250_C": {"equation": "[C₂H₃O₂]* + Hf(MeCp)₂Me(OMe) → Me* + [C₂H₃O₂]Hf(MeCp)₂(OMe)*, where the inhibitor's group is in square brackets", "doubts": ["Its way in between the inhibitors wasn't followed all the way from the gas, and may have a higher point.", "Some of these results are doubtful; see the notes after them."], "sort": "an attack at the O that anchors the inhibitor, with a ligand going to the face's Cu", "lengths_at_its_top_Å": {"Hf–C, parting": 2.53, "Hf–O, forming": 2.21}, "barrier_eV": {"r²SCAN+rVV10": 2.57, "rev-vdW-DF2": 2.77, "optB88-vdW": 2.59, "spread": "0.20 eV (8%)"}, "top_eV": {"r²SCAN+rVV10": 1.97, "rev-vdW-DF2": 2.25, "optB88-vdW": 1.79, "spread": "0.46 eV (23%)"}, "reaction_energy_eV": {"r²SCAN+rVV10": -0.83, "rev-vdW-DF2": -0.84, "optB88-vdW": -1.04, "spread": "0.21 eV (25%)"}, "vibrations": "estimated", "log10_prefactor_per_second_at_250_C": 10.1, "notes_on_the_results": {"doubts": ["Its saddle wasn't followed down to the reactants and the products.", "Its product is a neutral HfC₁₅H₂₀O₃ with no bond to the face or the layer, which could desorb. That wasn't calculated, so its rate isn't that of anything's staying, and leaves out any escape before that product falls back."]}}, "log10_rate_of_the_fastest_reaction_per_site_per_second": {"r²SCAN+rVV10": [-24.3, -21.1], "rev-vdW-DF2": [-31.6, -26.7, -23.4], "optB88-vdW": [-26.7, -22.5, -19.6]}, "other_reactions": [{"equation": "Hf(MeCp)₂Me(OMe) → Hf(MeCp)₂(OMe)* + Me*", "doubts": ["Its way in between the inhibitors wasn't followed all the way from the gas, and may have a higher point.", "Some of these results are doubtful; see the notes after them."], "r²SCAN+rVV10": {"reaction_energy_eV": 0.79}, "notes_on_the_results": {"doubts": ["Its saddle wasn't followed down to the reactants and the products.", "Its product has a HfC₁₃H₁₇O with no bond to the face or the layer. Whether that would stay wasn't calculated.", "The search moved inhibitors by up to 2.3 Å across the face, and the energies include that. No barrier to those moves was calculated, so the layer may block more than this shows.", "The single point of the reaction's top lies 0.09 eV below the run that made its structure, so the two are probably in different electronic states."]}}]}, "HfO₂": {"cell": "1.19 nm², with 145 atoms in the slab and its layer, 1×1 k-points and a cutoff of 540 eV", "not_searched": ["The layer leaves no site for exchange of its OMe with the face's O–H.", "The layer leaves no site for exchange of its Me with the face's O–H.", "The clean face's reaction Hf(MeCp)₂Me(OMe) → Hf(MeCp)₂(OMe)* + Me* wasn't searched here."], "whole_molecule": {"held_by": "no bond or hydrogen bond, going by distances", "shortest_distances_Å": {"its O to an inhibitor's H": 2.32}, "height_of_its_Hf_above_the_undisturbed_layer's_highest_heavy_atom_Å": 1.8, "bader_charge_of_the_bound_molecule_e": 0.02, "binding_energy_eV": {"r²SCAN+rVV10": -0.88, "rev-vdW-DF2": -0.78, "optB88-vdW": -1.15, "HSE06-D3(BJ)": -0.93, "ωB97M-V": -1.02, "spread": "0.37 eV (42%)"}, "vibrations": "estimated", "desorption": {"log10_prefactor_per_second_at_250_C": 18.8, "log10_rate_constant_per_second": {"r²SCAN+rVV10": [9.6, 11.4, 12.6], "rev-vdW-DF2": [10.8, 12.3, "at once"], "optB88-vdW": [6.4, 8.8, 10.4], "HSE06-D3(BJ)": [9.0, 10.9, 12.1], "ωB97M-V": [7.9, 10.0, 11.4], "spread": [4.4, 3.5, null]}}}, "fastest_reaction_by_r²SCAN+rVV10_at_250_C": {"equation": "[C₂H₃O₂]* + Hf(MeCp)₂Me(OMe) → Me* + [C₂H₃O₂]Hf(MeCp)₂(OMe)*, where the inhibitor's group is in square brackets", "doubts": ["Some of these results are doubtful; see the notes after them."], "sort": "an attack at the O that anchors the inhibitor, with a ligand going to the face's Hf", "lengths_at_its_top_Å": {"Hf–C, parting": 2.68, "Hf–O, forming": 2.4, "C–Hf, forming": 2.51}, "barrier_eV": {"r²SCAN+rVV10": 1.92, "rev-vdW-DF2": 1.99, "optB88-vdW": 1.97, "HSE06-D3(BJ)": 2.01, "ωB97M-V": 1.9, "spread": "0.11 eV (6%)"}, "top_eV": {"r²SCAN+rVV10": 1.04, "rev-vdW-DF2": 1.21, "optB88-vdW": 0.82, "HSE06-D3(BJ)": 1.08, "ωB97M-V": 0.88, "spread": "0.39 eV (38%)"}, "reaction_energy_eV": {"r²SCAN+rVV10": 0.88, "rev-vdW-DF2": 1.03, "optB88-vdW": 0.65, "HSE06-D3(BJ)": 0.89, "ωB97M-V": 0.68, "spread": "0.38 eV (43%)"}, "vibrations": "estimated", "log10_prefactor_per_second_at_250_C": 10.3, "notes_on_the_results": {"doubts": ["By r²SCAN+rVV10 at 250 °C its product mostly falls back, so its rate rests on the assumed further step, and would be higher if that is quicker.", "Other bonds changed too, or an inhibitor was pushed up, and the energies include that."]}}, "log10_rate_of_the_fastest_reaction_per_site_per_second": {"r²SCAN+rVV10": [-28.8, -26.6, -25.0], "rev-vdW-DF2": [-30.6, -28.0, -26.2], "optB88-vdW": [-26.0, -24.3, -23.1], "HSE06-D3(BJ)": [-28.9, -26.6, -25.0], "ωB97M-V": [-26.3, -24.6, -23.3], "spread": [4.6, 3.7, 3.1]}}}, "precursor_on_a_layer_with_one_molecule_missing": {"Cu(111)": {"cell": "1.48 nm², with 171 atoms in the slab and its layer, 2×2 k-points and a cutoff of 540 eV", "doubts": ["Some of these results are doubtful; see the notes after them."], "not_searched": ["The clean face's reaction Hf(MeCp)₂Me(OMe) → C₁₄H₁₉HfO* + H*, by C–H scission wasn't searched here."], "whole_molecule": {"held_by": "no bond or hydrogen bond, going by distances", "shortest_distances_Å": {"its H to an inhibitor's O": 2.41}, "height_of_its_Hf_above_the_undisturbed_layer's_highest_heavy_atom_Å": 3.6, "bader_charge_of_the_bound_molecule_e": 0.01, "binding_energy_eV": {"r²SCAN+rVV10": -0.77, "rev-vdW-DF2": -0.58, "optB88-vdW": -0.89, "spread": "0.31 eV (40%)"}, "vibrations": "estimated", "desorption": {"log10_prefactor_per_second_at_250_C": 18.8, "log10_rate_constant_per_second": {"r²SCAN+rVV10": [10.9, 12.4, "at once"], "rev-vdW-DF2": ["at once", "at once", "at once"], "optB88-vdW": [9.4, 11.2, 12.4]}}}, "fastest_reaction_by_r²SCAN+rVV10_at_250_C": {"equation": "[C₂H₃O₂]* + Hf(MeCp)₂Me(OMe) → Me* + [C₂H₃O₂]Hf(MeCp)₂(OMe)*, where the inhibitor's group is in square brackets", "doubts": ["Some of these results are doubtful; see the notes after them."], "sort": "an attack at the O that anchors the inhibitor, with a ligand going to the face's Cu", "lengths_at_its_top_Å": {"Hf–C, parting": 2.48, "Hf–O, forming": 2.36}, "barrier_eV": {"r²SCAN+rVV10": 1.3, "rev-vdW-DF2": 1.5, "optB88-vdW": 1.4, "spread": "0.20 eV (15%)"}, "top_eV": {"r²SCAN+rVV10": 0.53, "rev-vdW-DF2": 0.92, "optB88-vdW": 0.5, "spread": "0.42 eV (79%)"}, "reaction_energy_eV": {"r²SCAN+rVV10": -1.06, "rev-vdW-DF2": -0.83, "optB88-vdW": -1.14, "spread": "0.31 eV (29%)"}, "vibrations": "estimated", "log10_prefactor_per_second_at_250_C": 10.3, "notes_on_the_results": {"doubts": ["Its saddle wasn't followed down to the reactants and the products."]}}, "log10_rate_of_the_fastest_reaction_per_site_per_second": {"r²SCAN+rVV10": [-11.5, -10.2, -9.3], "rev-vdW-DF2": [-16.2, -14.0, -12.5], "optB88-vdW": [-11.1, -9.9, -9.0], "spread": [5.1, 4.1, 3.5]}, "other_reactions": [{"equation": "Hf(MeCp)₂Me(OMe) → Hf(MeCp)₂(OMe)* + Me*", "doubts": ["Some of these results are doubtful; see the notes after them."], "r²SCAN+rVV10": {"top_eV": 0.8, "reaction_energy_eV": 0.33}, "notes_on_the_results": {"doubts": ["At 250 °C its product mostly falls back.", "Its saddle wasn't followed down to the reactants and the products.", "Its product has a HfC₁₃H₁₇O with no bond to the face or the layer. Whether that would stay wasn't calculated.", "The search moved inhibitors by up to 2.2 Å across the face, and the energies include that. No barrier to those moves was calculated, so the layer may block more than this shows."]}}], "notes_on_the_results": {"doubts": ["The search moved inhibitors by up to 1.7 Å across the face, and the energies include that. No barrier to those moves was calculated, so the layer may block more than this shows."]}}, "HfO₂": {"cell": "1.19 nm², with 140 atoms in the slab and its layer, 1×1 k-points and a cutoff of 540 eV", "not_searched": ["The clean face's reaction Hf(MeCp)₂Me(OMe) → Hf(MeCp)₂(OMe)* + Me* wasn't searched here."], "whole_molecule": {"held_by": "no bond or hydrogen bond, going by distances", "shortest_distances_Å": {"its O to an inhibitor's H": 2.37}, "height_of_its_Hf_above_the_undisturbed_layer's_highest_heavy_atom_Å": 2.1, "bader_charge_of_the_bound_molecule_e": 0.01, "binding_energy_eV": {"r²SCAN+rVV10": -0.75, "rev-vdW-DF2": -0.69, "optB88-vdW": -1.04, "HSE06-D3(BJ)": -0.84, "ωB97M-V": -0.88, "spread": "0.35 eV (47%)"}, "vibrations": "estimated", "desorption": {"log10_prefactor_per_second_at_250_C": 18.8, "log10_rate_constant_per_second": {"r²SCAN+rVV10": [11.2, 12.6, "at once"], "rev-vdW-DF2": [11.8, "at once", "at once"], "optB88-vdW": [7.7, 9.8, 11.2], "HSE06-D3(BJ)": [10.1, 11.8, 12.9], "ωB97M-V": [9.6, 11.4, 12.6], "spread": [4.1, null, null]}}}, "fastest_reaction_by_r²SCAN+rVV10_at_250_C": {"equation": "O–H* + Hf(MeCp)₂Me(OMe) → O–Hf(MeCp)₂Me* + MeOH", "doubts": ["Some of these results are doubtful; see the notes after them."], "sort": "exchange of its OMe with the face's O–H", "lengths_at_its_top_Å": {"O–H, parting": 1.26, "H–O, forming": 1.15, "Hf–O, forming": 2.24}, "barrier_eV": {"r²SCAN+rVV10": 1.37, "rev-vdW-DF2": 1.54, "optB88-vdW": 1.44, "HSE06-D3(BJ)": 1.59, "ωB97M-V": 1.33, "spread": "0.26 eV (19%)"}, "top_eV": {"r²SCAN+rVV10": 0.63, "rev-vdW-DF2": 0.85, "optB88-vdW": 0.4, "HSE06-D3(BJ)": 0.75, "ωB97M-V": 0.45, "spread": "0.45 eV (71%)"}, "reaction_energy_with_the_by_product_in_the_gas_eV": {"r²SCAN+rVV10": 0.22, "rev-vdW-DF2": 0.37, "optB88-vdW": -0.02, "HSE06-D3(BJ)": 0.19, "ωB97M-V": 0.02, "spread": "0.39 eV (177%)"}, "desorption_barrier_of_the_by_product_eV": "The products lie under 0.1 eV higher apart than where the path ended, which may be a strained state.", "vibrations": "calculated and estimated", "log10_prefactor_per_second_at_250_C": 10.8, "notes_on_the_results": {"doubts": ["Its saddle wasn't followed down to the reactants and the products.", "The search moved inhibitors by up to 2.2 Å across the face, and the energies include that. No barrier to those moves was calculated, so the layer may block more than this shows.", "The search drew one of the face's own O atoms 2.7 Å up, and the energies include that. No barrier to that was calculated.", "The search drew one of the face's own O atoms 2.9 Å up in the products, and the energies include that. No barrier to that was calculated.", "Other bonds changed too, or an inhibitor was pushed up, and the energies include that."]}}, "log10_rate_of_the_fastest_reaction_per_site_per_second": {"r²SCAN+rVV10": [-12.4, -10.8, -9.7], "rev-vdW-DF2": [-15.0, -12.9, -11.5], "optB88-vdW": [-9.6, -8.6, -7.9], "HSE06-D3(BJ)": [-13.9, -12.0, -10.7], "ωB97M-V": [-10.2, -9.1, -8.3], "spread": [4.3, 3.6]}, "other_reactions": [{"equation": "O–H* + Hf(MeCp)₂Me(OMe) → O–Hf(MeCp)₂(OMe)* + CH₄", "doubts": ["Some of these results are doubtful; see the notes after them."], "r²SCAN+rVV10": {"top_eV": 0.99, "reaction_energy_with_the_by_product_in_the_gas_eV": -1.33}, "notes_on_the_results": {"doubts": ["Its saddle wasn't followed down to the reactants and the products.", "The search moved inhibitors by up to 2.0 Å across the face, and the energies include that. No barrier to those moves was calculated, so the layer may block more than this shows.", "The search drew one of the face's own O atoms 2.6 Å up, and the energies include that. No barrier to that was calculated.", "The search drew one of the face's own O atoms 2.8 Å up in the products, and the energies include that. No barrier to that was calculated.", "Other bonds changed too, or an inhibitor was pushed up, and the energies include that."]}}, {"equation": "[C₂H₃O₂]* + Hf(MeCp)₂Me(OMe) → Me* + [C₂H₃O₂]Hf(MeCp)₂(OMe)*, where the inhibitor's group is in square brackets", "doubts": ["Some of these results are doubtful; see the notes after them."], "r²SCAN+rVV10": {"top_eV": 0.96, "reaction_energy_eV": 0.49}, "notes_on_the_results": {"doubts": ["At 250 °C its product mostly falls back.", "Other bonds changed too, or an inhibitor was pushed up, and the energies include that."]}}]}}, "comparison": {"about": "These are calculated steps on ideal slabs, and no forecast of whether or where a film grows, even where the methods agree. A rule that we built on such steps called 22 of 50 published cases of selective deposition rightly (44%), where always saying “no selectivity” gets 25. What follows comes from the same states as the rates above. The precursor's uptake is how often an empty site gains it for at least a second. Where the bound molecule stays that long, every collision is assumed to count, less any that a calculated saddle before that state turns back. Otherwise it's the collisions times the chance of its likeliest reaction that leaves its central atom there. It has a range where a product can fall back or carry that atom off, or where the whole molecule, if it ignored its neighbours, would fill most sites but leaves within a second, as the further step that uses that state up takes a second or no time. Where r²SCAN+rVV10 has a by-product leave within that second, its calculated exit is the further step, and gives no range. By our own criterion the inhibitor stays where a lone molecule takes the layer's form within 100 s at 100 Pa, and then can't return to the gas within a second. A form that loses an H to a metal, or an acidic one to a bare metallic nitride's N or a metal's adsorbed O (whose hop to the metal is assumed), stays instead unless it's over 0.2 eV uphill in free energy, with that H adsorbed or gone as H₂ at 0.1 Pa, and always where we lack the H's energy. The layer is then taken to be complete, unless heat removes one of its molecules, or takes one over the top of a scission on a metal (other than a β hydrogen's), within a second, which may only thin it, and the precursor then has no rate. Nor has it where a form that wouldn't last crosses such a top, or loses one of two fragments other than H, sooner than it returns to the gas. Otherwise, where no form stays the surface is taken to be clean, though a few molecules may still break there, and where only another form does, whose layer wasn't calculated, the precursor has no rate. A layer is full by our own cut-off on what a further molecule gains, and a missing molecule's site is as it was before the inhibitor came. Further bonds, cross-links and reactions of a molecule's leftover ligands are left out, and only a few sorts of loss were searched. A form that has given off a by-product is assumed not to return, though on a hydroxylated oxide it might, by taking a neighbouring OH's proton.", "the_inhibitor's_fate": {"Cu(111)": {"note": "These leave out a possible way of decomposing, which wasn't searched.", "r²SCAN+rVV10": ["stays", "stays", "stays"], "rev-vdW-DF2": ["stays", "stays", "stays but may not fill its layer"], "optB88-vdW": ["stays", "stays", "stays"]}, "HfO₂": {"note": "These leave out its decomposition, which has no calculated rate.", "r²SCAN+rVV10": ["stays but may not fill its layer", "stays but may not fill its layer", "stays but may not fill its layer"], "rev-vdW-DF2": ["stays but may not fill its layer", "stays but may not fill its layer", "stays but may not fill its layer"], "optB88-vdW": ["stays", "stays", "stays"], "HSE06-D3(BJ)": ["stays but may not fill its layer", "stays but may not fill its layer", "stays but may not fill its layer"], "ωB97M-V": ["stays but may not fill its layer", "stays but may not fill its layer", "stays"]}}, "log10_of_the_precursor's_uptake_on_Cu(111)_over_that_on_HfO₂": {"without the inhibitor": {"r²SCAN+rVV10": ["-5.3 to 1.2", "-3.3 to 1.7", "-2.9 to 1.4"], "rev-vdW-DF2": ["-7.8 to 0.4", "-6.5 to 0.2", "-5.3 to 0.3"], "optB88-vdW": ["-10.3 to -1.0", "-9.7 to -0.9", "-6.5 to -0.9"], "spread": [5.0, 6.4, 3.6]}}, "at_250_C": {"the inhibitor": "By r²SCAN+rVV10, on Cu(111) the inhibitor stays, and on HfO₂ it stays but may not fill its layer. On Cu(111) the layer's form lasts only if the H that it loses is carried off. On Cu(111) H₂O removes a better-held molecule of the layer in about 10^-1 s (C₂H₃O₂* + H₂O → AcOH + OH*, +0.7 eV). What that leaves can differ from the calculated gap. On Cu(111) the layer may decompose far sooner than calculated, by a scission that wasn't searched. On HfO₂ the full layer's free energy is about 0.3 eV a cell above that of 7 of its 8 molecules, with its by-product at 0.1 Pa, so it may not fill. On HfO₂ no rate is given for the layer's loss by heat. The film's own surface is like HfO₂, so in this model further doses of the inhibitor would fare on the film as they do there.", "without the inhibitor": "By r²SCAN+rVV10, on Cu(111) the precursor is taken up by reacting (Hf(MeCp)₂Me(OMe) → C₁₄H₁₉HfO* + H*, by C–H scission), at about 10^-2 s⁻¹, or at very roughly 10^3 s⁻¹ if the product of another path (Hf(MeCp)₂Me(OMe) → Hf(MeCp)₂(OMe)* + Me*), which can fall back, is used up at once. On Cu(111) that holds only if the H that it loses doesn't return. On HfO₂ the precursor is taken up by reacting (O–H* + Hf(MeCp)₂Me(OMe) → O–Hf(MeCp)₂Me* + MeOH), at about 10^1 s⁻¹. On HfO₂ that reaction may have an easier way than the one that is given, so the rate may be too low. Its calculated uptake is left undecided between the two by all 3 methods."}}, "run_times": {"about": "Measured hours of all the calculations that this pair draws on, most of which other records share. A card is a GPU.", "programs": ["dft", "dft", "PET-MAD-S 1.6.0", "dft-python", "simple-dftd3 1.7"], "r²SCAN+rVV10": {"core_hours": 2923.07}, "rev-vdW-DF2": {"core_hours": 263.19}, "optB88-vdW": {"core_hours": 269.17}, "HSE06-D3(BJ)": {"core_hours": 73.64, "card_hours": 0.24}, "ωB97M-V": {"core_hours": 224.46, "card_hours": 0.54}, "searches, and other runs": {"core_hours": 1120.66, "card_hours": 0.41}}}